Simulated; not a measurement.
{"material": "amorphous SiO₂/largely crystalline HfO₂ with an oxide layer of 75% Dy and 25% Sn", "family": "dipole layers between amorphous silica and largely crystalline hafnia", "design": {"dopant": "Dy", "codopant": "Sn", "share": 25}, "added_cations_1e14_per_cm2": {"Dy": 5.44, "Sn": 1.81}, "method": "Learned potentials made this structure. NEP89 quenched the two films, and PET-MAD relaxed them, and then, with every mass set to 25 u, melted the middle of the stack at 5000 K, held it at 3200 K for 4.5 ps, cooled it to 1400 K in 9 ps and then to 100 K, and relaxed it. r²SCAN in our DFT code at 500 eV (PAW, Γ point, dipole correction) then relaxed it for up to 12 steps, towards 0.12 eV/Å. Atoms tagged 0 stayed where the potentials put them, and those tagged 2 moved as one body. The undoped stacks' and crystalline oxides' values were calculated beforehand in our DFT code, with the same PAW files. A threshold shift is the vacuum step of a blank, which is the same stack with a layer of HfO₂, less this stack's. The learned potential is poor for open 4f shells, so it melted Y in place of Dy, and only the DFT relaxation tells the two apart. There Dy is trivalent, with its 4f electrons held in the core, so their levels are left out of the gap.", "check_against_measurements": "This method missed its check: for six elements, differences between mean shifts were 0.32 V off, where 0.25 was allowed and predicting no change gives 0.44. That supports a large change's direction, and not its size. The other quantities are unchecked. Measured with Dy alone, in other stacks: about −0.25 V from a 1 nm cap, of which an unknown share reached the interface (Van Elshocht et al., Journal of Vacuum Science and Technology B 27, 209, 2009). No measured shift was compared for Sn.", "limits": "There is no silicon channel, gate metal or fixed charge, and the layer was put at the interface by hand. The potentials have no explicit long-range electrostatics. PET-MAD's energies favour large dipoles more than r²SCAN's do, so it probably exaggerates differences between layers. The slab's free faces can set its gap. The melt's height is fixed by an assumed volume for each oxide, which the added thickness mostly repeats.", "note": "This is one small glass. Its step scatters from glass to glass by 0.6 to 1.2 V, depending on the layer, so only the mean of many is a prediction. A state's shares are as our DFT code divides it among the atoms, and another division would give other shares.", "caution": "Some of these results are doubtful; see the notes after them.", "zero_of_the_shifts": "The blank only adds HfO₂ to HfO₂, which should shift nothing, yet its vacuum step lies 0.26 ± 0.05 V from that of the stack with no layer, for an unknown cause. So the zero of these shifts is unsure by about that much, and those from the blank were mostly more negative than the measured ones. This layer's mean shift is negative from the blank and positive from the stack with no layer, so the calculation doesn't show which way it moves a threshold.", "threshold_shift_of_all_cells_V": {"mean": -0.245, "standard_error": 0.073, "cells": 123, "mean_from_the_stack_with_no_layer": 0.01}, "r2SCAN": {"vacuum_step_hafnia_less_silica_eV": -1.783, "slab_gap_eV": 2.498, "highest_filled_state_shares": {"Si": 0.02, "O": 0.95, "Hf": 0.0, "Sn": 0.0, "Dy": 0.02}, "lowest_empty_state_shares": {"Si": 0.04, "O": 0.53, "Hf": 0.03, "Sn": 0.37, "Dy": 0.04}, "threshold_shift_V": -0.134, "largest_force_left_eV_per_angstrom": 1.728, "dopants": {"Dy": {"effective_coordination_number": 5.55, "oxygen_bond_angstrom": 2.298, "share_of_its_oxygens_on_Si": 0.41, "share_of_its_oxygens_on_Hf": 0.59}, "Sn": {"effective_coordination_number": 4.74, "oxygen_bond_angstrom": 2.04, "share_of_its_oxygens_on_Si": 0.6, "share_of_its_oxygens_on_Hf": 0.1}}, "Si_O_Si_bridges": 42, "oxygens_on_one_Si": 13, "O_O_bonds": 0}, "structure_from_the_learned_potentials": {"cell_angstrom": [10.5, 10.5, 29.0], "elements": "Si Si O O Si O Si O O O O O Si O O O Si O O O O Si O O Si O O O O O Si O O O O O O Si O O Si O O O Si O O O O O O Si O Si O O O Si O Si Si O Si Si Si Si Si O Si O Si O O O O Hf O Hf O O Hf O O Hf Hf Hf O Hf Hf O Hf O O O O O O O O Hf Hf O O O Hf Hf O Hf O O O O O Hf O O Hf Hf O O O Hf O O O O O Hf O O O Hf Hf O O O O Hf Hf Hf O O O O Sn O Dy O O O O Dy Dy O Dy O O Sn O O O O Dy Dy O", "tags": "111011001010100101001111001110011000111011100111001000000111101000000110222122221111121121111222212122212212221121122211112111211122212211212121111111111111111111111", "positions_angstrom": [[8.281, 7.749, 11.428], [0.995, 4.742, 11.177], [9.186, 7.606, 10.0], [8.092, 8.083, 7.638], [0.246, 2.942, 8.961], [10.457, 4.981, 12.353], [3.524, 4.917, 7.663], [3.116, 3.634, 6.719], [4.367, 3.218, 11.363], [4.098, 6.416, 5.171], [6.58, 8.0, 11.414], [0.769, 2.7, 5.742], [3.02, 2.319, 11.529], [2.774, 8.664, 6.141], [2.64, 6.227, 7.304], [7.644, 1.438, 9.546], [5.498, 5.743, 5.804], [0.462, 4.411, 9.631], [1.29, 6.825, 5.216], [4.812, 10.078, 5.735], [4.852, 9.788, 10.374], [4.672, 4.504, 10.409], [1.985, 6.046, 11.125], [8.344, 10.414, 14.151], [6.309, 0.128, 5.93], [5.06, 5.32, 7.31], [6.268, 10.289, 12.535], [4.739, 5.856, 11.283], [3.549, 4.535, 9.222], [6.863, 2.955, 7.373], [2.055, 2.389, 6.698], [5.086, 1.694, 9.046], [4.321, 8.353, 12.624], [10.346, 6.828, 7.557], [1.585, 2.335, 8.257], [8.13, 5.674, 8.651], [3.003, 1.133, 10.412], [1.931, 1.9, 14.248], [6.884, 5.073, 14.797], [6.619, 6.899, 5.748], [8.675, 2.079, 10.601], [10.184, 1.866, 10.042], [7.719, 5.964, 11.235], [3.594, 10.123, 8.171], [2.75, 7.057, 5.91], [8.467, 3.664, 10.546], [6.149, 4.331, 9.773], [8.644, 9.395, 11.631], [6.418, 1.572, 5.17], [9.166, 7.465, 5.316], [8.353, 1.454, 12.053], [3.431, 10.082, 6.564], [10.021, 4.987, 5.805], [7.791, 7.989, 6.03], [2.642, 0.963, 6.2], [6.151, 4.342, 5.196], [6.517, 0.387, 7.515], [5.449, 9.131, 11.721], [2.473, 3.244, 15.056], [4.135, 0.435, 9.485], [7.769, 5.534, 16.045], [9.66, 3.036, 7.726], [7.635, 4.936, 10.011], [9.029, 7.041, 8.477], [10.364, 6.546, 5.946], [6.956, 3.012, 5.74], [6.589, 1.735, 8.4], [8.534, 3.008, 5.343], [9.867, 3.431, 6.151], [7.437, 7.193, 16.23], [7.907, 10.457, 12.585], [7.341, 9.453, 5.477], [6.017, 7.414, 23.824], [8.41, 9.163, 21.816], [3.21, 0.414, 23.771], [5.667, 3.877, 18.416], [5.688, 2.164, 22.012], [9.826, 0.41, 22.302], [6.017, 0.414, 23.824], [3.16, 9.165, 21.814], [0.559, 7.395, 17.847], [9.66, 3.973, 20.181], [1.845, 3.985, 19.882], [2.899, 2.156, 19.776], [0.435, 4.03, 18.481], [7.161, 9.163, 23.401], [9.669, 8.939, 18.174], [8.254, 2.17, 19.649], [4.575, 7.414, 22.297], [7.029, 9.38, 17.727], [3.032, 9.088, 19.652], [9.786, 0.45, 16.291], [1.903, 9.122, 17.697], [5.688, 5.663, 22.012], [3.159, 2.165, 21.814], [0.768, 0.411, 23.827], [3.159, 5.667, 21.815], [7.136, 3.992, 19.884], [8.458, 3.915, 23.776], [8.322, 5.707, 19.681], [1.913, 5.661, 23.402], [6.017, 3.915, 23.825], [0.438, 9.162, 22.014], [4.375, 2.126, 18.445], [7.162, 5.663, 23.402], [1.912, 2.162, 23.402], [9.298, 5.162, 15.709], [7.162, 2.163, 23.402], [0.767, 3.912, 23.83], [3.208, 3.914, 23.77], [1.868, 5.581, 17.657], [4.235, 7.428, 20.264], [8.409, 2.165, 21.817], [5.882, 7.483, 17.647], [4.648, 3.776, 16.55], [3.209, 7.414, 23.773], [9.825, 7.412, 22.302], [4.576, 3.915, 22.298], [4.518, 9.042, 18.212], [9.707, 2.43, 18.231], [1.998, 6.704, 14.159], [3.133, 5.776, 19.625], [0.437, 5.662, 22.015], [4.721, 0.527, 16.513], [1.807, 7.39, 19.589], [9.452, 7.424, 20.279], [0.437, 2.162, 22.017], [3.488, 2.152, 16.541], [4.37, 3.98, 20.126], [4.408, 0.328, 20.16], [0.769, 7.412, 23.827], [1.914, 9.16, 23.401], [9.825, 3.911, 22.303], [7.124, 0.332, 19.903], [8.458, 7.414, 23.776], [8.458, 0.412, 23.774], [6.842, 2.126, 18.131], [5.686, 0.384, 18.458], [4.577, 0.415, 22.299], [8.28, 9.098, 19.652], [5.687, 9.165, 22.011], [9.584, 0.409, 20.088], [8.409, 5.666, 21.817], [10.477, 7.716, 15.96], [3.233, 6.591, 12.562], [4.53, 7.459, 16.08], [10.284, 6.25, 14.083], [1.867, 2.35, 17.85], [2.379, 0.745, 15.351], [1.802, 3.347, 11.456], [0.386, 1.88, 13.893], [3.486, 5.489, 15.733], [6.382, 6.156, 13.048], [2.914, 1.607, 12.974], [3.405, 9.327, 16.107], [4.41, 5.589, 13.805], [8.602, 7.307, 13.029], [9.141, 1.814, 14.928], [4.676, 5.818, 18.251], [7.077, 7.323, 19.371], [9.84, 5.764, 18.32], [1.929, 0.393, 19.768], [8.716, 9.082, 16.039], [0.348, 0.46, 18.175], [7.197, 5.123, 17.564]]}, "structure_after_r2SCAN": {"cell_angstrom": [10.5, 10.5, 29.0], "elements": "Si Si O O Si O Si O O O O O Si O O O Si O O O O Si O O Si O O O O O Si O O O O O O Si O O Si O O O Si O O O O O O Si O Si O O O Si O Si Si O Si Si Si Si Si O Si O Si O O O O Hf O Hf O O Hf O O Hf Hf Hf O Hf Hf O Hf O O O O O O O O Hf Hf O O O Hf Hf O Hf O O O O O Hf O O Hf Hf O O O Hf O O O O O Hf O O O Hf Hf O O O O Hf Hf Hf O O O O Sn O Dy O O O O Dy Dy O Dy O O Sn O O O O Dy Dy O", "tags": "111011001010100101001111001110011000111011100111001000000111101000000110222122221111121121111222212122212212221121122211112111211122212211212121111111111111111111111", "positions_angstrom": [[8.294, 7.766, 11.535], [1.058, 4.715, 10.95], [9.143, 7.67, 10.024], [8.092, 8.083, 7.638], [0.257, 2.952, 8.911], [10.461, 4.802, 12.071], [3.524, 4.917, 7.663], [3.116, 3.634, 6.719], [4.45, 3.231, 11.283], [4.098, 6.416, 5.171], [6.562, 8.007, 11.84], [0.769, 2.7, 5.742], [3.108, 2.324, 11.35], [2.774, 8.664, 6.141], [2.64, 6.227, 7.304], [7.726, 1.481, 9.478], [5.498, 5.743, 5.804], [0.524, 4.467, 9.432], [1.29, 6.825, 5.216], [4.812, 10.078, 5.735], [4.86, 9.666, 10.395], [4.71, 4.534, 10.34], [1.909, 6.114, 11.026], [8.091, 10.823, 14.17], [6.309, 0.128, 5.93], [5.06, 5.32, 7.31], [6.129, 10.416, 12.52], [4.756, 5.994, 11.062], [3.54, 4.516, 9.214], [6.863, 2.955, 7.373], [2.055, 2.389, 6.698], [5.142, 1.63, 9.119], [4.198, 8.41, 12.724], [10.346, 6.828, 7.557], [1.585, 2.335, 8.257], [8.13, 5.674, 8.651], [3.031, 1.094, 10.305], [1.886, 1.657, 13.945], [6.958, 4.243, 14.185], [6.619, 6.899, 5.748], [8.693, 2.18, 10.549], [10.226, 1.946, 10.072], [7.691, 6.049, 11.282], [3.594, 10.123, 8.171], [2.75, 7.057, 5.91], [8.498, 3.758, 10.511], [6.184, 4.359, 9.743], [8.514, 9.465, 11.779], [6.418, 1.572, 5.17], [9.166, 7.465, 5.316], [8.29, 1.576, 11.979], [3.431, 10.082, 6.564], [10.021, 4.987, 5.805], [7.791, 7.989, 6.03], [2.642, 0.963, 6.2], [6.151, 4.342, 5.196], [6.517, 0.387, 7.515], [5.396, 9.146, 11.825], [2.468, 2.932, 14.836], [4.196, 0.348, 9.477], [7.882, 4.673, 15.399], [9.66, 3.036, 7.726], [7.632, 5.009, 10.036], [9.029, 7.041, 8.477], [10.364, 6.546, 5.946], [6.956, 3.012, 5.74], [6.589, 1.735, 8.4], [8.534, 3.008, 5.343], [9.867, 3.431, 6.151], [7.721, 6.348, 15.441], [7.761, 10.668, 12.56], [7.341, 9.453, 5.477], [6.388, 6.803, 23.08], [8.781, 8.552, 21.073], [3.581, -0.198, 23.028], [5.924, 3.214, 17.699], [6.059, 1.553, 21.269], [10.198, -0.201, 21.558], [6.388, -0.196, 23.081], [3.531, 8.554, 21.071], [0.608, 6.888, 17.624], [9.95, 3.236, 19.41], [2.129, 3.357, 19.274], [3.189, 1.525, 19.088], [0.798, 3.419, 17.793], [7.532, 8.552, 22.658], [9.878, 8.523, 17.542], [8.563, 1.552, 18.87], [4.946, 6.803, 21.554], [7.274, 8.693, 16.984], [3.343, 8.489, 18.946], [10.06, -0.144, 15.671], [2.118, 8.456, 17.082], [6.059, 5.052, 21.268], [3.53, 1.554, 21.071], [1.139, -0.2, 23.084], [3.53, 5.056, 21.072], [7.4, 3.3, 19.215], [8.829, 3.304, 23.032], [8.56, 4.988, 18.954], [2.284, 5.05, 22.659], [6.388, 3.304, 23.082], [0.809, 8.552, 21.271], [4.661, 1.474, 17.724], [7.533, 5.052, 22.659], [2.284, 1.551, 22.658], [9.345, 3.827, 15.046], [7.533, 1.552, 22.659], [1.138, 3.301, 23.086], [3.579, 3.303, 23.027], [2.141, 4.968, 17.179], [4.631, 6.792, 19.463], [8.78, 1.554, 21.074], [6.094, 6.893, 17.005], [4.937, 3.131, 15.853], [3.58, 6.803, 23.03], [10.196, 6.8, 21.559], [4.947, 3.304, 21.554], [4.75, 8.399, 17.441], [9.855, 1.959, 17.161], [2.156, 6.697, 14.043], [3.426, 5.148, 18.948], [0.808, 5.051, 21.272], [4.848, -0.15, 15.764], [2.122, 6.789, 19.081], [9.868, 6.84, 19.461], [0.808, 1.551, 21.274], [3.771, 1.528, 15.877], [4.665, 3.373, 19.373], [4.749, -0.319, 19.394], [1.14, 6.801, 23.083], [2.285, 8.55, 22.658], [10.196, 3.3, 21.56], [7.415, -0.256, 19.113], [8.829, 6.803, 23.033], [8.83, -0.199, 23.031], [7.133, 1.502, 17.311], [5.953, -0.259, 17.634], [4.948, -0.196, 21.556], [8.501, 8.497, 18.957], [6.059, 8.554, 21.268], [9.904, -0.044, 19.315], [8.78, 5.055, 21.074], [10.477, 6.964, 15.696], [3.278, 6.533, 12.36], [5.045, 6.948, 15.247], [10.447, 5.798, 13.87], [2.133, 1.743, 17.279], [2.336, 0.353, 14.879], [1.916, 3.376, 11.27], [0.317, 1.868, 13.688], [3.711, 4.907, 15.382], [6.296, 5.997, 13.145], [2.931, 1.51, 12.741], [3.508, 8.626, 15.269], [4.33, 5.162, 13.376], [8.95, 7.317, 13.047], [9.361, 1.674, 14.976], [4.892, 5.182, 17.427], [7.432, 6.67, 18.645], [10.074, 5.04, 17.606], [2.256, -0.234, 19.118], [8.911, 8.489, 15.339], [0.711, -0.133, 17.466], [7.475, 4.404, 16.968]]}, "notes_on_the_results": {"known_limit": "Where our DFT code holds a lanthanide's 4f shell in the core, it uses pslibrary's PAW files with an added f projector. That projector was set by agreement with VASP, so a repeat in VASP isn't wholly independent. "}, "run_times": ["melt and quench of 2 cells with the learned potential PET-MAD, 64 runs (165 atoms): 2,145 to 5,283 s each on 4 vCPUs (AMD EPYC, Intel Xeon).", "r²SCAN relaxation in our DFT code, 126 runs (165 atoms): 118 to 1,327 s each on 16 vCPUs (AMD EPYC, Intel Xeon).", "HSE06 single point in our DFT code, 4 runs (165 atoms): 868 to 1,175 s each on 16 vCPUs (AMD EPYC, Intel Xeon)."]}